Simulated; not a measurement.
{"formula": "Ga4SnS7", "space_group": "Pc", "property": "the gap and the moments in a hybrid functional", "method": {"name": "a hybrid functional, starting from the crystal as relaxed in r²SCAN", "program": "dft", "settings": {"hybrid": "B3LYP"}, "run_in": "B3LYP", "as_run": ["The DFT code calculated the crystal as relaxed in r²SCAN, with no atom moved, in B3LYP, which has 20% exact exchange at every range, with parameters fitted to molecules."], "in_general": "Bands and any moments are made self-consistent in the hybrid from the ground state's magnetic order, with atoms held and without spin–orbit coupling. The less a crystal screens, the more exact exchange it needs. In our tests against 125 nonmagnetic solids' measured gaps, HSE06 was mostly nearer where PBE0 gave under 5 eV, which averaged 0.5 too wide. PBE0 was nearer above. Beyond 6.5 eV both fell short. The DFT code gives the levels and the moments, and our own scripts find the band edges among them."}, "notes": ["The DFT code calculated the crystal as relaxed in r²SCAN, with no atom moved, in B3LYP, which has 20% exact exchange at every range, with parameters fitted to molecules."], "values": {"band_gap_by_B3LYP_in_eV": 3.6}, "structure": {"cell": {"a": 7.31, "b": 6.42, "c": 12.515, "beta": 106.36}, "sites": [["Ga", "2a", 0, 0.0605, 0], ["Ga", "2a", 0.2491, 0.4251, 0.508], ["Ga", "2a", 0.3703, 0.2469, 0.2424], ["Ga", "2a", 0.5044, 0.0726, 0.0022], ["Sn", "2a", 0.8489, 0.3677, 0.1984], ["S", "2a", 0.0916, 0.0642, 0.1915], ["S", "2a", 0.2163, 0.2435, 0.9294], ["S", "2a", 0.3629, 0.4198, 0.6924], ["S", "2a", 0.4771, 0.2628, 0.4367], ["S", "2a", 0.6029, 0.0608, 0.1935], ["S", "2a", 0.7325, 0.2586, 0.9565], ["S", "2a", 0.9626, 0.2702, 0.4358]], "relaxed_in": "r²SCAN", "starting_structure": "a measured one from the Crystallography Open Database"}, "notes_on_the_results": {"notes": ["Band gap (B3LYP): 3.60 eV, indirect, from the zone-boundary point k = (0.5, 0, 0) to Γ. The least direct gap is 3.79 eV, at Γ. r²SCAN's own gap is 2.70 eV, and its least direct gap is 2.91 eV. Here k is in the reciprocal axes of the conventional cell."]}, "run_times": {"this_calculation": ["B3LYP single point with band energies (24 atoms, 24 k-points, bands at 4 k-points): 40 s on 32 vCPUs (AMD EPYC)."]}}